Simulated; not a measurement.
{"formula": "BiSn3Se6", "space_group": "P2_1/m", "property": "orbital make-up of the electronic states", "method": {"name": "r²SCAN+rVV10, with Löwdin's projections of the states", "program": "our DFT code", "known_error": "In our tests on 61 crystals, our DFT code and VASP agreed within 0.05 eV on a centre and 1 point on a share nine times in ten, but another choice of orbitals often changes a share by 10 to 60% of itself, and typically moves a centre by 0.1 eV, or by 0.3 for an early metal's d and 0.7 for a metal's p."}, "notes": ["Our DFT code projects the states on free atoms' orbitals, made orthogonal by Löwdin's method, and our own script averages over energy, so counts and shares are approximate.", "A shell's centre is the mean energy of the middle 80% of its filled states, over all its element's atoms, and its marks are the means around their 10% and 90% points. Its count includes its share of the bonds, so a formally empty shell has one too.", "Energies are from the Fermi level, and states are counted down to −17 eV. A shell may have gaps between its marks, so its centre is a mean and needn't be a level. Weight in a distant band can pull a mark far out, and the centre too.", "Densities of states are of both spins, and are converged to about 5%, except beside narrow peaks and in dips. Those at the Fermi level are averaged over about 0.1 eV, so beside a steep edge they take in its tail.", "The rest of the states lies in shells that aren't named, such as most elements' outer s, or in no orbital, as between the atoms.", "These states are calculated without spin–orbit coupling, which would split Bi 6p, Se 4p and Sn 5p."], "structure": {"cell": {"a": 11.382, "b": 3.9, "c": 13.359, "beta": 111.9}, "sites": [["Bi", "2e", 0.2165, 0.25, 0.0453], ["Sn", "2e", 0.345, 0.25, 0.4185], ["Sn", "2e", 0.6224, 0.25, 0.1894], ["Sn", "2e", 0.9708, 0.25, 0.733], ["Se", "2e", 0.1059, 0.25, 0.419], ["Se", "2e", 0.207, 0.25, 0.7249], ["Se", "2e", 0.5919, 0.25, 0.4289], ["Se", "2e", 0.6184, 0.25, 0.9794], ["Se", "2e", 0.7174, 0.25, 0.7385], ["Se", "2e", 0.9678, 0.25, 0.1035]], "relaxed_in": "r²SCAN+rVV10", "starting_structure": "a calculated one from the Alexandria database"}, "values": {"filled_shells": {"Bi 6s": {"electrons_per_atom": 2.0, "centre_eV": -11.03, "lower_mark_eV": -14.2, "upper_mark_eV": -5.3}, "Bi 6p": {"electrons_per_atom": 2.4, "centre_eV": null, "lower_mark_eV": null, "upper_mark_eV": -1.2}, "Sn 5s": {"electrons_per_atom": 1.5, "centre_eV": -7.04, "lower_mark_eV": -11.7, "upper_mark_eV": -1.4}, "Sn 5p": {"electrons_per_atom": 2.0, "centre_eV": null, "lower_mark_eV": null, "upper_mark_eV": -1.9}, "Se 4p": {"electrons_per_atom": 4.5, "centre_eV": -3.05, "lower_mark_eV": -6.2, "upper_mark_eV": -1.3}}, "states_at_the_fermi_level_per_eV_per_atom": 0.17, "mean_states_per_eV_per_atom_in_ranges_from_the_fermi_level": {"−1.5 to 0 eV": 0.32, "−0.3 to 0 eV": 0.13, "0 to 0.3 eV": 0.32, "0 to 1.5 eV": 0.31}, "shares_at_the_fermi_level_percent": {"Se 4p": 50, "Sn 5s": 26, "Bi 6p": 12, "Sn 5p": 7, "the rest": 5}, "states_at_the_fermi_level_per_eV_per_atom_of_its_element": {"Bi 6s": 0.007, "Bi 6p": 0.2, "Sn 5s": 0.14, "Sn 5p": 0.038, "Se 4p": 0.14}}, "ground_state": {"method": "r²SCAN+rVV10", "program": "our DFT code", "energy_above_hull_meV_per_atom": 69, "magnetic_order": "none"}, "notes_on_the_results": {"notes": ["Part of Bi 6p lies far down, among the s bands, which pull its lower mark down to −10.8 eV, and can pull its centre too, which comes out at −4.13 eV, so neither is given as a value.", "Part of Sn 5p lies far down, among the s bands, which pull its lower mark down to −13.7 eV, and can pull its centre too, which comes out at −5.28 eV, so neither is given as a value.", "Within 1.5 eV of the Fermi level the density of states, per eV and atom and averaged over about 0.1 eV, is highest (0.98) at the lower end of that range. Within 1.5 eV of the Fermi level it is lowest (0.048) at +1.00 eV."]}, "run_times": {"this_property": ["Our DFT code, r²SCAN+rVV10 single point with density of states (20 atoms, 108 k-points, 714-point k-mesh for the density of states): 3.5 min on 16 vCPUs (Intel Xeon)."]}}